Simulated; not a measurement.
{"formula": "LaSc4", "space_group": "I4/m", "property": "a calculation that gave no result", "of": {"calculation": "the spins' linear response", "settings": {"transition": "Néel", "functional": "r2SCAN"}}, "method": {"name": "the spins' linear response, for the crystal as relaxed in r²SCAN", "program": "dft"}, "caution": "The crystal's structure or ground state is in some doubt; see the notes after the results.", "structure": {"cell": {"a": 7.385, "c": 4.963}, "sites": [["La", "2a", 0, 0, 0], ["Sc", "8h", 0.1977, 0.4054, 0]], "relaxed_in": "r²SCAN", "starting_structure": "a calculated one from the Alexandria database"}, "ground_state": {"method": "r²SCAN", "program": "dft", "energy_above_hull_meV_per_atom": 117, "magnetic_order": "antiferromagnetic", "kind_of_order_is_decided_in_this_method": false}, "notes_on_the_results": {"notes": ["The calculation in r²SCAN gave no ordering temperature. The response couldn't be completed, as happens where a moment dies on the finer mesh or the state is unstable, so there are no values.", "The remaining notes are on the crystal's structure and ground state.", "The magnetic order is undecided, since the lowest states are too close to rank with confidence. DFT often gives a metal weak moments that the real one lacks, so this one's may not be real."]}, "run_times": {"this_calculation": ["r²SCAN single point (10 atoms, 54 k-points, spin-polarised, light settings): 9 s on 4 vCPUs (Intel Xeon).", "r²SCAN single point with exchange couplings, stopped by an error (10 atoms, 432 k-points, spin-polarised): 13 min on 16 vCPUs (Intel Xeon).", "Together these used 3.4 vCPU-hours."]}}